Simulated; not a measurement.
{"formula": "BaMg2As2", "space_group": "P-3m1", "property": "relaxed structure and formation energy", "method": {"name": "r²SCAN+rVV10", "program": "dft", "known_error": "On compounds with a large volume per atom in our tests, it missed measured formation enthalpies by 0.06 eV per atom and volumes by 1.7% on average. Its competing phases and elements may have used one too. Put on one zero, their energies agreed within 0.13 meV per atom in nine of ten, but about one magnetic run in fifty ended in another state."}, "notes": ["A learned potential took the relaxation's first steps, and DFT finished it. No distortion of lower symmetry was looked for, except any that an order of spins or orbitals brings, so the crystal may be unstable against one.", "The hull is built from a list of measured and predicted phases of these elements, in the same method. Most of those were relaxed by a learned potential and then loosely by DFT, which in a few left the potential's cell as it was.", "The formation energy is relative to bcc Ba, hcp Mg and grey As.", "The gap in r²SCAN+rVV10 is typically 20 to 30% too narrow, by our tests."], "structure": {"cell": {"a": 4.47, "c": 7.724}, "sites": [["Ba", "1a", 0, 0, 0], ["Mg", "2d", "1/3", "2/3", 0.3772], ["As", "2d", "1/3", "2/3", 0.7265]], "relaxed_in": "r²SCAN+rVV10", "before_relaxation": {"source": "a calculated one from the Materials Project", "space_group": "P-3m1", "cell": {"a": 4.493, "c": 7.77}, "sites": [["Ba", "1a", 0, 0, 0], ["Mg", "2d", "1/3", "2/3", 0.3773], ["As", "2d", "1/3", "2/3", 0.7248]]}}, "values": {"formation_energy_eV_per_atom": -1.154, "energy_above_hull_meV_per_atom": 0, "cohesive_energy_eV_per_atom": 3.55, "band_gap_eV": 1.4, "gap_is_direct": false, "least_direct_gap_eV": 2.03, "density_g_per_cm3": 4.17, "volume_Å3_per_atom": 26.73, "magnetic_order": "none", "dimensions_of_bonding": 3, "is_polar": false, "nearest_neighbours_Å": {"Mg–As": 2.7, "Ba–As": 3.34}, "neighbours": {"Ba": "6 As at 3.34 Å [BaAs₆ octahedron, angles 84 to 96°]", "Mg": "4 As at 2.70 Å [MgAs₄ tetrahedron]", "As": "4 Mg at 2.70 Å and 3 Ba at 3.34 Å"}, "shortest_distances_of_other_pairs_Å": {"Mg–Mg": 3.2, "Ba–Mg": 3.89}, "lowest_mixture_of_other_formulas": [{"formula": "Mg3As2", "space_group": "Ia-3", "share_of_atoms": 0.5, "formation_energy_eV_per_atom": -0.78, "structure_is_from": "the Materials Project"}, {"formula": "Ba2MgAs2", "space_group": "Ibam", "share_of_atoms": 0.5, "formation_energy_eV_per_atom": -1.275, "structure_is_by_analogy": true}], "energy_above_that_mixture_meV_per_atom": -127}, "notes_on_the_results": {"notes": ["Through its 6 As, Ba shares edges with 6 Ba and 6 Mg, and corners with 12 Mg. Through its 4 As, Mg shares edges with 3 Ba and 3 Mg, and corners with 6 Ba and 6 Mg (Mg–As–Mg 112°).", "Another structure of this formula, one built by analogy with a form of BaZn₂As₂, in space group Pnma, lies 34 meV per atom above the crystal.", "The relaxed crystal is itself among the listed phases, one from the Materials Project, and the Materials Project or the COD lists a sample in its space group.", "No moments survive from a start with parallel spins.", "The band gap is indirect, from Γ to M. The least direct gap lies at Γ."]}, "run_times": {"relaxation_and_ground_state": ["r²SCAN+rVV10 single point, 2 runs (5 atoms): 4 s (375 k-points) and 5 s (75 k-points, spin-polarised) on 4 vCPUs (AMD EPYC).", "r²SCAN+rVV10 relaxation (5 atoms, 75 k-points, 5 steps): 7 s on 4 vCPUs (Intel Xeon).", "r²SCAN+rVV10 single point with band energies, 3 runs (5 atoms, 75 k-points): from 3 s (bands at 24 k-points) to 8 s (bands at 68 k-points) on 4 vCPUs, summing to 18 s.", "Together these used 2.3 vCPU-minutes."]}}